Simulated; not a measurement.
{"material": "WSTe on PtSe₂", "family": "stacked monolayers of transition-metal dichalcogenides", "design": {"first": "PtSe2", "second": "WSTe"}, "what": "The band offsets of one monolayer on another. The barrier for an electron is the second sheet's conduction edge less the first's, and for a hole the first's valence edge less the second's. Where a sheet's two faces are of different elements, the one named last faces the other sheet. A polar sheet's free structure may be given either way up. No sheet's stability was tested. Structures are Cartesian, in Å.", "method": "Each free sheet is relaxed in r²SCAN+rVV10 within its structure type, after a rough relaxation in PBEsol. Its band edges against the vacuum are HSE06's, with r²SCAN's shift by spin–orbit coupling. A slightly strained common cell, relaxed in r²SCAN+rVV10, adds the dipole that joining makes. It stands for a twisted or incommensurate stack, on which the spacing and binding depend. The sheets' mixing of states and screening of each other are left out, as are excitons, and an alloy is one ordered cell. All is in VASP, without spin polarisation.", "check_against_measurements": {"summary": "Five measured barriers for electrons, all between dichalcogenides of Mo, W or Pt, were missed by 0.07 eV on average, and the difference between two that share a sheet by 0.13 eV, against 0.29 for predicting no change. Three are differences of excitons' energies that neglect their binding, so are probably too small (Baranowski 2017, Catanzaro 2023, Zhao 2024), one is converted from a valence offset (Li 2021, with Goryca 2019's gaps), and the only one from tunnelling spectra was missed by 0.26 eV (Zhang 2025). No polar sheet, no sheet of Zr, Hf or Pd, and no gap or binding energy was checked.", "properties": {"barrier for electrons": {"bar": "missed, with only five measured junctions and four independent changes, where it asks for six of each (their error in a change was 0.13 eV, against 0.29 for predicting none)", "least_change_taken_as_resolved": "0.3 eV"}}, "failed": {"barrier for holes": "an error in a change of 1.12 eV, against a bar of 0.35 and 1.07 for predicting no change, mostly through three doubtful measurements among nine"}}, "first": {"name": "PtSe2", "formula": "PtSe2", "structure_type": "octahedra, like CdI₂", "edges_against_the_facing_vacuum_eV": {"r2SCAN": {"valence": -5.928, "conduction": -4.34}, "HSE06": {"valence": -6.099, "conduction": -4.167}, "HSE06_with_spin_orbit_shift": {"valence": -5.895, "conduction": -4.154}}, "edges_in_this_cell's_zone": ["Γ", "0.49 Å⁻¹ from Γ"], "gap_eV": 1.741, "least_direct_gap_eV": 2.075, "vacuum_rise_from_far_to_facing_side_eV": 0.0, "before_relaxing": {"symbols": ["Se", "Pt", "Se"], "cell": [[3.6608, 0.0, 0.0], [-1.8304, 3.170346, 0.0], [0.0, 0.0, 16.888908]], "positions": [[-0.0, 2.113564, 7.0], [0.0, 0.0, 8.444454], [1.8304, 1.056782, 9.888908]]}, "relaxed": {"symbols": ["Se", "Pt", "Se"], "cell": [[3.688999, 0.0, 0.0], [-1.844499, 3.194767, 0.0], [0.0, 0.0, 16.65252]], "positions": [[-0.0, 2.129845, 7.0], [-0.0, 0.0, 8.32626], [1.844499, 1.064922, 9.65252]]}}, "second": {"name": "WSTe", "formula": "WTeS", "structure_type": "trigonal prisms, like MoS₂", "edges_against_the_facing_vacuum_eV": {"r2SCAN": {"valence": -4.419, "conduction": -3.064}, "HSE06": {"valence": -4.64, "conduction": -2.903}, "HSE06_with_spin_orbit_shift": {"valence": -4.597, "conduction": -2.948}}, "edges_in_this_cell's_zone": ["0.06 Å⁻¹ from Γ", "K"], "gap_eV": 1.649, "least_direct_gap_eV": 1.746, "vacuum_rise_from_far_to_facing_side_eV": -1.481, "before_relaxing": {"symbols": ["S", "W", "Te"], "cell": [[3.1702, 0.0, 0.0], [-1.5851, 2.745474, 0.0], [0.0, 0.0, 17.635568]], "positions": [[0.0, 1.830316, 7.0], [0.0, 0.0, 8.583144], [0.0, 1.830316, 10.635568]]}, "relaxed": {"symbols": ["S", "W", "Te"], "cell": [[3.349885, 0.0, 0.0], [-1.674943, 2.901086, 0.0], [0.0, 0.0, 17.371237]], "positions": [[-0.0, 1.934057, 7.0], [-0.0, 0.0, 8.476005], [-0.0, 1.934057, 10.371237]]}}, "alignment": "type II, with electrons in PtSe₂ and holes in WSTe, 0.70 eV apart", "barriers_from_first_into_second_eV": {"electron": 0.952, "hole": -1.043}, "stack": {"principal_strains": [[0.0149, 0.0149], [-0.0143, -0.0143]], "spacing_A": 3.674, "rigid_binding_meV_per_A2": 16.88, "rise_of_second_sheet_by_the_dipole_eV": -0.255, "before_relaxing": {"symbols": ["Se", "Pt", "Se", "Se", "Pt", "Se", "Se", "Pt", "Se", "Se", "Pt", "Se", "Se", "Pt", "Se", "Se", "Pt", "Se", "Se", "Pt", "Se", "S", "W", "Te", "S", "W", "Te", "S", "W", "Te", "S", "W", "Te", "S", "W", "Te", "S", "W", "Te", "S", "W", "Te", "S", "W", "Te", "S", "W", "Te"], "cell": [[9.905973, 0.0, 0.0], [-4.952987, 8.578823, 0.0], [0.0, 0.0, 23.452757]], "positions": [[4.245417, 0.81703, 7.0], [6.368126, 1.225546, 8.32626], [4.952987, 2.859607, 9.65252], [3.537847, 4.493669, 7.0], [5.660556, 4.902185, 8.32626], [4.245417, 6.536246, 9.65252], [0.707569, 2.042577, 7.0], [2.830278, 2.451092, 8.32626], [1.415139, 4.085153, 9.65252], [2.830277, 8.170307, 7.0], [0.0, 0.0, 8.32626], [8.490835, 1.634061, 9.65252], [-1e-06, 5.719215, 7.0], [2.122708, 6.127731, 8.32626], [0.707569, 7.761792, 9.65252], [7.075695, 3.268123, 7.0], [-0.70757, 3.676638, 8.32626], [-2.122709, 5.310699, 9.65252], [-3.537849, 6.944761, 7.0], [-1.41514, 7.353277, 8.32626], [2.122709, 0.408515, 9.65252], [-1.340996, 4.936013, 16.452757], [-2.991992, 5.889215, 14.976752], [-1.340996, 4.936013, 13.08152], [1.960995, 4.936013, 16.452757], [0.309999, 5.889215, 14.976752], [1.960995, 4.936013, 13.08152], [5.262986, 4.936013, 16.452757], [3.611991, 5.889215, 14.976752], [5.262986, 4.936013, 13.08152], [0.309999, 2.076405, 16.452757], [-1.340996, 3.029608, 14.976752], [0.309999, 2.076405, 13.08152], [3.61199, 2.076405, 16.452757], [1.960995, 3.029608, 14.976752], [3.61199, 2.076405, 13.08152], [6.913982, 2.076405, 16.452757], [5.262986, 3.029608, 14.976752], [6.913982, 2.076405, 13.08152], [-2.991992, 7.79562, 16.452757], [0.31, 0.17, 14.976752], [-2.991992, 7.79562, 13.08152], [0.309999, 7.79562, 16.452757], [3.611991, 0.17, 14.976752], [0.309999, 7.79562, 13.08152], [3.61199, 7.79562, 16.452757], [6.913982, 0.17, 14.976752], [3.61199, 7.79562, 13.08152]]}, "relaxed": {"symbols": ["Se", "Pt", "Se", "Se", "Pt", "Se", "Se", "Pt", "Se", "Se", "Pt", "Se", "Se", "Pt", "Se", "Se", "Pt", "Se", "Se", "Pt", "Se", "S", "W", "Te", "S", "W", "Te", "S", "W", "Te", "S", "W", "Te", "S", "W", "Te", "S", "W", "Te", "S", "W", "Te", "S", "W", "Te", "S", "W", "Te"], "cell": [[9.905973, 0.0, 0.0], [-4.952987, 8.578823, 0.0], [0.0, 0.0, 23.688485]], "positions": [[4.245882, 0.817376, 7.001243], [6.369195, 1.226768, 8.301001], [4.954884, 2.861703, 9.603266], [3.537862, 4.493266, 7.0], [5.659651, 4.90236, 8.299519], [4.246642, 6.532056, 9.602337], [0.707383, 2.04244, 7.002985], [2.830663, 2.450651, 8.301358], [1.413656, 4.081626, 9.599419], [2.830844, 8.170158, 7.00236], [-0.000176, 0.00024, 8.303402], [8.490323, 1.633664, 9.602735], [-7.9e-05, 5.719151, 7.000793], [2.123995, 6.127468, 8.300691], [0.71141, 7.761689, 9.5935], [7.075732, 3.268368, 7.000659], [-0.707536, 3.675655, 8.302504], [-2.128967, 5.312952, 9.598032], [-3.537955, 6.94527, 7.001606], [-1.416285, 7.353927, 8.300977], [2.124347, 0.412928, 9.600878], [-1.341172, 4.934637, 16.687684], [-2.991545, 5.88769, 15.193206], [-1.336423, 4.933963, 13.278674], [1.962149, 4.935749, 16.687287], [0.311131, 5.888941, 15.197508], [1.963403, 4.940735, 13.276704], [5.262859, 4.935362, 16.685837], [3.61381, 5.890756, 15.192502], [5.264107, 4.935366, 13.268702], [0.310157, 2.076073, 16.686598], [-1.340436, 3.028059, 15.192709], [0.311579, 2.076913, 13.27117], [3.611563, 2.076914, 16.686344], [1.961094, 3.030381, 15.192176], [3.609678, 2.075411, 13.271185], [6.913222, 2.076749, 16.686392], [5.26232, 3.02974, 15.190853], [6.911535, 2.076479, 13.271204], [-2.993013, 7.794659, 16.687223], [0.310097, 0.170447, 15.192119], [-2.992176, 7.790747, 13.27528], [0.309448, 7.796028, 16.688485], [3.609744, 0.17059, 15.195219], [0.30621, 7.795527, 13.283962], [3.612077, 7.795872, 16.686814], [6.914002, 0.171213, 15.194276], [3.609832, 7.798204, 13.273202]]}}, "run_times": ["r²SCAN+rVV10 relaxation of a free sheet in VASP, on 9×9 k-points (3 atoms): 258 s on 16 vCPUs (Intel Xeon).", "r²SCAN and HSE06 bands of a free sheet in VASP, on 12×12 k-points (3 atoms): 101 s on 16 vCPUs (AMD EPYC).", "r²SCAN bands of a free sheet with spin–orbit coupling in VASP, on 24×24 k-points (3 atoms): 111 s on 16 vCPUs (AMD EPYC).", "r²SCAN+rVV10 relaxation of a free sheet in VASP, on 10×10 k-points (3 atoms): 247 s on 16 vCPUs (Intel Xeon).", "r²SCAN and HSE06 bands of a free sheet in VASP, on 18×18 k-points (3 atoms): 421 s on 16 vCPUs (AMD EPYC).", "r²SCAN bands of a free sheet with spin–orbit coupling in VASP, on 36×36 k-points (3 atoms): 406 s on 16 vCPUs (Intel Xeon).", "r²SCAN+rVV10 search for the stack's spacing in VASP, on 3×3 k-points (48 atoms): 2,792 s on 16 vCPUs (AMD EPYC).", "r²SCAN+rVV10 relaxation of the stack in VASP, on 3×3 k-points (48 atoms): 2,155 s on 16 vCPUs (Intel Xeon).", "r²SCAN+rVV10 energy and dipole of the stack in VASP, on 3×3 k-points (48 atoms): 1,004 s on 16 vCPUs (AMD EPYC).", "r²SCAN+rVV10 energy and dipole of the stack's lower sheet in VASP, on 3×3 k-points (21 atoms): 261 s on 16 vCPUs (AMD EPYC).", "r²SCAN+rVV10 energy and dipole of the stack's upper sheet in VASP, on 3×3 k-points (27 atoms): 644 s on 16 vCPUs (AMD EPYC)."]}